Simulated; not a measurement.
{"formula": "La2Cu3Al5", "space_group": "Ibam", "property": "relaxed structure and formation energy", "method": {"name": "r²SCAN", "program": "dft", "known_error": "On alloys and other crystals with few anions or none in our tests, it missed measured formation enthalpies by 0.05 eV per atom and volumes by 1.5% on average. Its competing phases and elements may have used any of our builds. Put on one zero, their energies agreed within 0.13 meV per atom in nine of ten, but about one magnetic run in fifty ended in another state."}, "notes": ["A learned potential took the relaxation's first steps, and DFT finished it. No distortion of lower symmetry was looked for, except any that an order of spins or orbitals brings, so the crystal may be unstable against one.", "The hull is built from a list of measured and predicted phases of these elements, in the same method. Most of those were relaxed by a learned potential and then loosely by DFT, which in a few left the potential's cell as it was.", "In our tests the cohesive energies of 22 transition metals missed by 0.4 eV per atom on average, and a compound carries its elements' errors in proportion.", "The states at the Fermi level are averaged over about 0.1 eV.", "A label such as Cu1 counts that element's sites, in the structure's order.", "The formation energy is relative to double hcp La, fcc Cu and fcc Al.", "Our list of phases has no other structure of this formula, so none was compared."], "structure": {"cell": {"a": 10.473, "b": 12.108, "c": 6.057}, "sites": [["La", "8j", 0.2508, 0.3719, 0], ["Cu", "4a", 0, 0, 0.25], ["Cu", "8j", 0.1288, 0.6231, 0], ["Al", "4b", 0.5, 0, 0.25], ["Al", "8g", 0, 0.2571, 0.25], ["Al", "8j", 0.1338, 0.1149, 0]], "relaxed_in": "r²SCAN", "before_relaxation": {"source": "a calculated one from the Alexandria database", "space_group": "Ibam", "cell": {"a": 10.472, "b": 12.153, "c": 6.095}, "sites": [["La", "8j", 0.2486, 0.3712, 0], ["Cu", "4a", 0, 0, 0.25], ["Cu", "8j", 0.1266, 0.6241, 0], ["Al", "4b", 0.5, 0, 0.25], ["Al", "8g", 0, 0.2536, 0.25], ["Al", "8j", 0.1364, 0.114, 0]]}}, "values": {"formation_energy_eV_per_atom": -0.463, "energy_above_hull_meV_per_atom": 20, "cohesive_energy_eV_per_atom": 4.21, "band_gap_eV": 0.0, "states_at_fermi_level_per_eV_per_atom": 0.44, "unenhanced_sommerfeld_coefficient_mJ_per_K2_per_mol_of_atoms": 1.05, "density_g_per_cm3": 5.22, "volume_Å3_per_atom": 19.2, "magnetic_order": "none", "dimensions_of_bonding": 3, "is_polar": false, "nearest_neighbours_Å": {"Cu–Al": 2.49, "La–Al": 3.18}, "neighbours": {"La": "10 Al at 3.18 to 3.41 Å and 6 Cu at 3.27 to 3.39 Å", "Cu1": "6 Al (4 at 2.49 and 2 at 3.11 Å), 2 Cu at 3.03 Å and 4 La at 3.39 Å [distorted cuboctahedron]", "Cu2": "5 Al (3 at 2.49 and 2 at 2.52 Å) and 4 La (1 at 3.27, 2 at 3.29 and 1 at 3.30 Å)", "Al1": "4 Cu at 2.52 Å, 4 Al (2 at 2.94 and 2 at 3.03 Å) and 4 La at 3.41 Å [distorted cuboctahedron]", "Al2": "3 Cu (2 at 2.49 and 1 at 3.11 Å), 5 Al (2 at 2.69, 1 at 2.94 and 2 at 3.03 Å) and 4 La (2 at 3.34 and 2 at 3.40 Å) [distorted cuboctahedron]", "Al3": "3 Cu at 2.49 Å, 2 Al at 2.69 Å and 4 La (1 at 3.18, 2 at 3.26 and 1 at 3.34 Å)"}, "lowest_mixture_of_other_formulas": [{"formula": "La2Cu5Al5", "space_group": "Pmmm", "share_of_atoms": 0.4, "formation_energy_eV_per_atom": -0.451, "structure_is_from": "Alexandria"}, {"formula": "La3Cu2Al7", "space_group": "R-3m", "share_of_atoms": 0.4, "formation_energy_eV_per_atom": -0.514, "structure_is_by_analogy": true}, {"formula": "LaCu2Al3", "space_group": "P6/mmm", "share_of_atoms": 0.2, "formation_energy_eV_per_atom": -0.484, "structure_is_by_analogy": true}], "energy_above_that_mixture_meV_per_atom": 20}, "notes_on_the_results": {"notes": ["The relaxed crystal is itself among the listed phases, one from Alexandria.", "No lower state came from starting with parallel or opposed spins."]}, "run_times": {"relaxation_and_ground_state": ["The learned potential PET-MAD, first guess at the structure, which DFT may not use (20 atoms): 15 s on 4 vCPUs (AMD EPYC).", "r²SCAN single point, 2 runs (20 atoms): 15 s (32 k-points, spin-polarised) and 21 s (96 k-points, light settings) on 4 vCPUs (AMD EPYC).", "r²SCAN single point, 9 runs: from 11 s (20 atoms, 96 k-points, spin-polarised, light settings) to 31 s (40 atoms, 48 k-points, spin-polarised, light settings) on 16 vCPUs (AMD EPYC), summing to 2.9 min.", "r²SCAN relaxation, 2 runs (20 atoms): 14 s (96 k-points, 5 steps) and 25 s (256 k-points, 4 steps) on 16 vCPUs (AMD EPYC).", "r²SCAN single point with band energies (20 atoms, 144 k-points, bands at 122 k-points): 24 s on 16 vCPUs (AMD EPYC).", "Together these used 66 vCPU-minutes."]}}